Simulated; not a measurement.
{"kind": "a ferroelectric domain wall's energy and its barrier to moving", "material": "BeO", "phase": "wurtzite (P6₃mc), whose non-polar parent has flat hexagonal layers. That phase is assumed, and needn't be the stable one, nor switch in practice", "condition": "a bulk crystal strained across its polar axis, by +4% in both directions, with c relaxed, as in a film", "wall": "180° wall on (11-20), the armchair inversion boundary", "method": "Plane-wave PAW DFT at 0 K, with no applied field and no zero-point energy, in our DFT code, whose builds are named with the runs below. The main method is r²SCAN+rVV10, on whose forces the structures were relaxed. The periodic cell has 60 sites and two walls, and is 21 Å long. Its first two vectors are the single domain's, and its third was free, under that domain's own stress, so that the energies are enthalpies. The two domains were joined at a plane and relaxed, from 3 starts. The learned potential PET-MAD then relaxed 15 shaken or shifted copies of one wall, and DFT tried 1 of the other forms that it found. The step is a climbing elastic band of 7 images, on which one wall moves by 1.40 Å to its next like place, everywhere at once. PET-MAD relaxed 4 starting paths, and DFT 1 of them, with steps that the potential proposed. All that was done again in r²SCAN and PBEsol, each from its own relaxed crystal. The values in LDA and HSE06 are single points on the main method's structures, stretched to each one's own lattice, which tend to agree better than separate relaxations would. Our DFT code's energies are on a 4×4×1 k-mesh through Γ, where the relaxations had it shifted, at a cutoff of 540 eV (510 in HSE06). Its search for lower electronic states was on for each of those points, which were closed shells, without spin. A real wall moves far more easily, by small nuclei and with the help of heat.", "numerical_checks": "In a few early wurtzites and PbTiO₃, VASP's wall energies and barriers on the same structures lay within 3% of these. In 19 walls a search three times as wide changed no energy by over 0.1%, and lowered no barrier by over 3.4 mJ/m² (7%). In short cells of 17 wurtzites and PbTiO₃ the RPA's wall energies lay 3 to 14% over r²SCAN's, and its barriers within 9%. In AgI, CuI and CuBr its energies were 25 to 290% higher, and its barriers up to 41%. In nine fluorites its energies lay within 3%, but for the Pbca wall's, which were about 10 mJ/m² (35 to 71%) lower, and its barriers were up to 54% higher. In longer cells GaN's values moved by under 1%, and the energy and barrier of PbTiO₃'s 90° wall by 1.5 and 11%.", "series": ["The 180° wall on (11-20), the armchair inversion boundary, in bulk BeO that is strained across its polar axis, changing the biaxial strain"], "lab_check": "No measured barrier or binding energy was found, nor any directly measured wall energy, so those are unchecked. The main method met five of six marks on walls' structure and gap, which were set beforehand. At GaN's (10-10) wall one domain's Ga layers lie 7.5 pm along c from the other's N layers, against a measured 8 ± 1 (7% less), and the wall expands by 4.7 pm, against 0 ± 4, which is the miss (1.7% of the planes' spacing; Labat et al., doi:10.1021/acsnano.5b03857). That plane is lower than (11-20), as is seen. The gap there is unchanged within 0.4%, where luminescence suggests a fall of 0.55% (arXiv:1607.04036). That met its mark only barely, so small changes of a gap shouldn't be trusted. In GaN with 31% Sc, the steps between facing columns are 2% larger for the metals, and 15% smaller for N, than those imaged in a film that its authors modelled at that share (arXiv:2312.08645).", "wall_energy_mJ_per_m2": {"r²SCAN+rVV10": 219.2, "r²SCAN": 206.0, "PBEsol": 210.0, "LDA": 234.1, "HSE06": 196.8}, "barrier_to_one_step_mJ_per_m2": {"r²SCAN+rVV10": 249.2, "r²SCAN": 249.4, "PBEsol": 229.1, "LDA": 246.4, "HSE06": 250.0}, "agreement": "The methods agree on the sign of the wall's energy, and span 16% of the largest value. The methods agree on the sign of the barrier, and span 8% of the largest value.", "frame": "The wall lies in the xy plane, with the domain A above it and B below, and a step moves it upwards, so that B grows. From the non-polar parent, A's cations are shifted against its anions towards +x, and B's towards −x, and at a 90° wall both towards +z as well. A row is a line of atoms along x.", "in_r²SCAN+rVV10": {"single_domain": {"lattice_Å": {"a": 2.794, "c": 4.3}, "tensile_stress_GPa": {"a": 18.7, "c": 0.0}, "change_of_polarisation_as_the_wall_passes_by_Berry_phases_µC_per_cm2": 227.7}, "expansion_across_the_wall_pm": 3, "offset_of_A's_cation_lattice_from_B's_along_x_and_y_pm": [67, 0], "rows_across_the_wall": {"columns": "element, height above the wall (Å), shift along x (Å) from the middle of its three anions in the basal plane and the two along c", "rows": ["Be -4.9 -0.506", "Be -4.9 -0.506", "Be -3.5 -0.507", "Be -3.5 -0.507", "Be -2.1 -0.508", "Be -2.1 -0.508", "Be -0.7 -0.430", "Be -0.7 -0.430", "Be 0.7 0.430", "Be 0.7 0.430", "Be 2.1 0.508", "Be 2.1 0.508", "Be 3.5 0.507", "Be 3.5 0.507", "Be 4.9 0.506", "Be 4.9 0.506"]}, "bonds_and_charges": {"about": "An ion's neighbours are the counter-ions within 1.27 times the mean of its three shortest bonds.", "in_a_domain": {"Be": {"ions_by_number_of_neighbours": {"4": 2}, "shortest_mean_longest_bond_Å": [1.644, 1.679, 1.691], "least_and_most_Bader_charge": [1.76, 1.76]}, "O": {"least_and_most_Bader_charge": [-1.76, -1.76]}}, "within_2.9_Å_of_the_wall": {"Be": {"ions_by_number_of_neighbours": {"4": 8}, "shortest_mean_longest_bond_Å": [1.641, 1.674, 1.704], "least_and_most_Bader_charge": [1.76, 1.76]}, "O": {"least_and_most_Bader_charge": [-1.76, -1.76]}}, "the_same_at_the_top_of_the_step": {"Be": {"ions_by_number_of_neighbours": {"4": 8}, "shortest_mean_longest_bond_Å": [1.632, 1.683, 2.063], "least_and_most_Bader_charge": [1.76, 1.77]}, "O": {"least_and_most_Bader_charge": [-1.77, -1.75]}}}, "step": {"wall's_area_in_the_cell_Å2": 20.8, "images'_energies_meV": [0, 125, 286, 324, 234, 324, 286, 125, 0], "share_of_the_step's_dipole_by_formal_charges": [0.0, 0.11, 0.23, 0.31, 0.5, 0.69, 0.77, 0.89, 1.0], "furthest_move": "Be, by 0.65 Å", "order": "The cell's 2 moving rows go one after another.", "field_that_would_tilt_every_image_below_the_start_to_first_order_MV_per_cm": 30.0}}, "in_r²SCAN": {"lattice_Å": {"a": 2.799, "c": 4.307}, "tensile_stress_GPa": {"a": 18.5, "c": 0.0}, "change_of_polarisation_as_the_wall_passes_by_Berry_phases_µC_per_cm2": 227.6}, "in_PBEsol": {"lattice_Å": {"a": 2.8, "c": 4.301}, "tensile_stress_GPa": {"a": 17.6, "c": 0.0}, "change_of_polarisation_as_the_wall_passes_by_Berry_phases_µC_per_cm2": 225.5}, "band_edges": {"about": "On the k-mesh, with the potentials lined up in the middles of the domains.", "r²SCAN+rVV10": {"gap_of_a_single_domain_eV": 7.668, "gap_of_the_cell_with_walls_eV": 7.572, "shifts_of_its_valence_and_conduction_edges_eV": [0.06, -0.04]}, "HSE06": {"gap_of_a_single_domain_eV": 8.782, "gap_of_the_cell_with_walls_eV": 8.692, "shifts_of_its_valence_and_conduction_edges_eV": [0.06, -0.03]}}, "structure_in_r²SCAN+rVV10": {"about": "The atoms within 5.5 Å of the plane where the domains were joined, in Å.", "cell": [[4.3, 0.0, 0.0], [0.0, 4.84, 0.0], [0.0, 2.42, 21.024]], "atoms": ["Be -0.421 3.953 -4.904", "Be 1.729 0.727 -4.904", "O 0.085 0.727 -4.904", "O 2.235 3.954 -4.904", "Be -0.422 1.534 -3.508", "Be 1.728 3.146 -3.508", "O 0.085 3.147 -3.507", "O 2.235 1.533 -3.507", "Be -0.423 3.955 -2.103", "Be 1.727 0.725 -2.103", "O 0.087 0.725 -2.107", "O 2.237 3.956 -2.107", "Be -0.414 1.556 -0.737", "Be 1.736 3.125 -0.737", "O 0.082 3.135 -0.731", "O 2.232 1.545 -0.731", "Be 0.240 3.976 0.743", "Be 2.390 0.705 0.743", "O -0.256 0.715 0.737", "O 1.894 3.966 0.737", "Be 0.249 1.535 2.109", "Be 2.399 3.145 2.109", "O -0.261 3.145 2.112", "O 1.889 1.536 2.112", "Be 0.248 3.954 3.515", "Be 2.398 0.726 3.515", "O -0.259 0.727 3.513", "O 1.891 3.953 3.513", "Be 0.247 1.533 4.909", "Be 2.397 3.147 4.909", "O -0.259 3.147 4.910", "O 1.891 1.534 4.910"]}, "run_times": ["r²SCAN+rVV10 relaxation of the unit cell in our DFT code, with starts or steps proposed by the learned potential PET-MAD, and its Berry phases, 2 runs (4 atoms): 26 to 45 s each on 8 vCPUs (AMD EPYC).", "r²SCAN+rVV10 relaxations and elastic bands of a clean wall in our DFT code, with starts or steps proposed by the learned potential PET-MAD (60 atoms): 306 s on 16 vCPUs (AMD EPYC).", "r²SCAN+rVV10 single points in our DFT code, with a search for lower electronic states (60 atoms): 19 s on 16 vCPUs (AMD EPYC).", "LDA relaxation of the unit cell in our DFT code, with starts or steps proposed by the learned potential PET-MAD, and its Berry phases, 2 runs (4 atoms): 32 to 42 s each on 8 vCPUs (AMD EPYC).", "LDA single points in our DFT code, with a search for lower electronic states (60 atoms): 12 s on 16 vCPUs (AMD EPYC).", "HSE06 relaxation of the unit cell in our DFT code, with starts or steps proposed by the learned potential PET-MAD, 2 runs (4 atoms): 17 to 25 s each on 8 vCPUs (AMD EPYC).", "HSE06 single points in our DFT code, with a search for lower electronic states (60 atoms): 16 s on one H200.", "r²SCAN relaxation of the unit cell in our DFT code, with starts or steps proposed by the learned potential PET-MAD, and its Berry phases, 2 runs (4 atoms): 25 to 28 s each on 8 vCPUs (AMD EPYC).", "r²SCAN relaxations and elastic bands of a clean wall in our DFT code, with starts or steps proposed by the learned potential PET-MAD (60 atoms): 250 s on 16 vCPUs (AMD EPYC).", "r²SCAN single points in our DFT code, with a search for lower electronic states (60 atoms): 17 s on 16 vCPUs (AMD EPYC).", "PBEsol relaxation of the unit cell in our DFT code, with starts or steps proposed by the learned potential PET-MAD, and its Berry phases, 2 runs (4 atoms): 19 to 27 s each on 8 vCPUs (AMD EPYC).", "PBEsol relaxations and elastic bands of a clean wall in our DFT code, with starts or steps proposed by the learned potential PET-MAD (60 atoms): 209 s on 16 vCPUs (AMD EPYC).", "PBEsol single points in our DFT code, with a search for lower electronic states (60 atoms): 14 s on 16 vCPUs (AMD EPYC)."]}